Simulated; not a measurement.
{"formula": "Na2CeTiCl8", "space_group": "P2/m", "property": "refractive index and optical absorption", "method": {"name": "r²SCAN+U+rVV10 by independent particles, moved to HSE06's gap, without excitons, local fields, phonons or spin–orbit coupling", "program": "dft", "known_error": "We have no test on magnets, and in our tests on 54 other crystals with direct gaps over 1.2 eV, it missed the refractive index measured below the gap by 3% on average."}, "notes": ["Spin–orbit coupling, which is left out, splits a partly filled f shell, and may change the gap and this spectrum markedly.", "The onsets share the error of HSE06's gap. In our tests on 44 magnetic insulators of 3d metals, HSE06 missed the measured gap, mostly an edge of absorption, by 0.7 eV on average, and was usually too wide.", "Coordinates of k are in the reciprocal axes of the conventional cell.", "The remaining notes are on the crystal's structure and ground state.", "r²SCAN leaves the 4f electron of trivalent Ce at the Fermi level, which can make an insulator a metal. A partly filled 4f shell has several states in r²SCAN, and a calculation can end in one that is up to 0.1 eV per atom above the lowest.", "Beside the open 4f shell of trivalent Ce, Eu or Yb, the gap in r²SCAN+U+rVV10 usually opens at the 4f levels, and was 4 to 8 times too narrow in our tests on five oxides.", "r²SCAN+U+rVV10 can choose the wrong magnetic order, or give one to a crystal that really has none."], "caution": "The crystal's structure or ground state is in some doubt; see the notes after the results.", "structure": {"cell": {"a": 6.121, "b": 7.997, "c": 6.351, "beta": 91.77}, "sites": [["Na", "2i", 0, 0.2622, 0], ["Ce", "1g", 0.5, 0, 0.5], ["Ti", "1h", 0.5, 0.5, 0.5], ["Cl", "2m", 0.2376, 0, 0.1524], ["Cl", "2n", 0.2715, 0.5, 0.1918], ["Cl", "4o", 0.2694, 0.2766, 0.6519]], "relaxed_in": "r²SCAN+U+rVV10 (U = 1.4 eV on Ti)", "starting_structure": "a calculated one from the Alexandria database"}, "values": {"refractive_index_at_long_wavelengths": 1.7, "electronic_permittivity": 2.89, "refractive_index_at_589_nm": 1.73, "refractive_index_at_589_nm_by_polarisation": {"at 35° from a": 1.67, "along b": 1.73, "at 37° from c": 1.77}, "birefringence_at_long_wavelengths": 0.092, "birefringence_at_589_nm": 0.101, "abbe_number": 39, "onset_of_direct_absorption_at_1_per_μm_eV": 4.53, "onset_above_band_gap_eV": 1.51, "onset_of_direct_absorption_at_10_per_μm_eV": 5.87, "direct_absorption_at_589_nm_per_μm": 0, "efficiency_of_an_ideal_solar_cell_0.5_μm_thick_by_direct_absorption_percent": 0.6}, "ground_state": {"method": "r²SCAN+U+rVV10", "program": "dft", "energy_above_hull_meV_per_atom": 47, "magnetic_order": "ferromagnetic", "kind_of_order_is_decided_in_this_method": false}, "notes_on_the_results": {"notes": ["Every transition is moved up by 2.17 eV, which makes the least direct gap 3.04 eV, as in HSE06. That is also its band gap, to within 0.02 eV.", "The transition across r²SCAN+U+rVV10's least direct gap, at the zone-boundary point k = (0.5, 0.5, −0.5), is forbidden or nearly so: its Kane energy 2|p|²/m is under 0.01 eV. No transition at that point up to 3.0 eV higher has a mean Kane energy of 1 eV.", "Direct absorption that is under 1 per μm, but can still matter in a thick piece, begins at the least direct gap of 3.04 eV.", "Some polarisation reaches 1 per μm at 3.05 eV, and each has done so by 5.05 eV. But they don't all reach it at once until 5.65 eV.", "Up to 10 eV, the mean ε₂, smoothed by 0.1 eV, has peaks of 0.23 at 4.6 eV, 1.7 at 6.7 eV and 3.1 at 8.7 eV.", "Sunlight (AM1.5G) offers 1.7 mA/cm² above the band gap of 3.02 eV, of which a film 500 nm thick on a mirror, with no reflection at its front, absorbs 0.2. With only the radiative loss of a perfect absorber with that gap, a film's efficiency would be 0.6%. That is as uncertain as the absorption near the edge.", "The shift exceeds the gap that it corrects, so the strength of the absorption near the edge is uncertain. Where that absorption is strong, the index is uncertain too, even at long wavelengths. In a magnet one shift for all transitions is crude, and those within an ion's own shell, which colour many such crystals, are missing. r²SCAN+U+rVV10 misplaces the f levels of Ce, so the transitions from or to them are unreliable.", "The remaining notes are on the crystal's structure and ground state.", "The magnetic order is undecided, since the lowest states are too close to rank with confidence."]}, "run_times": {"this_property": ["HSE06 single point with band energies (12 atoms, 24 k-points, bands at 6 k-points, spin-polarised): 3.6 min on 16 vCPUs (Intel Xeon).", "r²SCAN+U+rVV10 single point with independent-particle optics, 2 runs (12 atoms, 144 k-points, spin-polarised): 2.1 min (1 k-point for the optics, 36 empty bands) and 9.8 min (74 empty bands, k·p interpolation between the k-points) on 16 vCPUs (Intel Xeon).", "Together these used 4.2 vCPU-hours."]}}